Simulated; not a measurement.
{"formula": "AuSb2As2", "space_group": "C2/m", "property": "electric field gradients and quadrupole couplings", "method": {"name": "r²SCAN+rVV10", "program": "dft", "known_error": "These runs use's own PAW data, which differ from the ground state's."}, "notes": ["The gradients are for atoms at rest. Vzz is the tensor's principal value of largest size. A coupling is the size of eQVzz/h, for the isotope's tabulated quadrupole moment Q (Stone, IAEA, INDC(NDS)-0833, 2021).", "Spin–orbit coupling is left out, which can move the gradients at and beside Au and Sb. In our tests it moved some heavy elements' by next to nothing, and Bi's in Bi₂Se₃ by over half."], "caution": "Some of these results are doubtful; see the notes after them.", "values": {"sites": {"Au": {"Vzz_1e21_V_per_m2": 22.4, "asymmetry": 0.55, "Vzz_axis": "at 88° to its shortest bond (to As)", "isotope": "197Au", "quadrupole_coupling_size_MHz": 297, "highest_NQR_line_MHz": 156}, "Sb": {"Vzz_1e21_V_per_m2": -2.6, "asymmetry": 0.88, "isotope": "121Sb", "quadrupole_coupling_size_MHz": 34.1, "highest_NQR_line_MHz": 9.2}, "As": {"Vzz_1e21_V_per_m2": 4.49, "asymmetry": 0.1, "isotope": "75As", "quadrupole_coupling_size_MHz": 33.8, "highest_NQR_line_MHz": 16.9}}}, "structure": {"cell": {"a": 12.186, "b": 4.008, "c": 5.153, "beta": 110.56}, "sites": [["Au", "2a", 0, 0, 0], ["Sb", "4i", 0.2055, 0, 0.7773], ["As", "4i", 0.4069, 0, 0.6708]], "relaxed_in": "r²SCAN+rVV10", "starting_structure": "a calculated one from the Alexandria database"}, "ground_state": {"method": "r²SCAN+rVV10", "program": "dft", "energy_above_hull_meV_per_atom": 100, "magnetic_order": "none"}, "notes_on_the_results": {"notes": ["By Löwdin's projections in the DFT code, Au's d orbitals hold 9.57 electrons, and dxy + dx²−y² − (dxz + dyz)/2 − dz² is −0.14, with z along the axis of Vzz. These counts move charge from anions to cations, so they compare only between sites with like neighbours, and to about 0.03 electron. A positive imbalance makes Vzz more positive, but uneven p orbitals, which aren't counted, often outweigh it.", "The gradient at Au is less sure than the known error says. Those of linear gold(I) were 11 to 38% too small, and those of square-planar gold(III) up to 1.9 mm/s off, most of all where the measured one is near zero.", "At Sb and As, a coarser mesh of k-points may change the gradient by up to a quarter, or by 0.04 × 10²¹ V/m² where it is small.", "Where the asymmetry is near 1, Vzz's sign and axis say little.", "The remaining notes are on the crystal's structure and ground state.", "The crystal's relaxation began in space group P-1 with 5 atoms in the primitive cell, and ended within 0.03 Å of the higher symmetry of space group C2/m."]}, "run_times": {"this_property": ["r²SCAN+rVV10 single point with electric field gradients (5 atoms, 3,718 k-points): 45 s on 16 vCPUs (Intel Xeon).", "r²SCAN+rVV10 single point with electric field gradients on a coarser k-mesh as a check (5 atoms, 1,710 k-points): 58 s on 4 vCPUs (Intel Xeon).", "r²SCAN+rVV10 single point (5 atoms, 840 k-points): 23 s on 16 vCPUs (Intel Xeon).", "Together these used 22 vCPU-minutes."]}}